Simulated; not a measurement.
{"material": "amorphous B₀.₈Ge₀.₂O₁.₆ on 4H-SiC", "family": "amorphous insulators on GaN and silicon carbide", "design": {"channel": "4H-SiC", "host": "B", "guest": "Ge", "share": 0.2, "nitrogen": 0}, "what": "one periodic stack of amorphous B₀.₈Ge₀.₂O₁.₆ and 4H-SiC(0001), with two interfaces", "formula": "B36C120Ge9H24O84Si120", "method": "Quenched from the melt with the learned potential PET-MAD, and partly relaxed in r²SCAN with the channel's inner planes held. The barriers use this stack's line-up, HSE06 edges for the channel, and dielectric-dependent PBE0 edges for the vibrating glass. The channel is two mirrored halves, whose backs are capped with hydrogen and face each other across a gap.", "check_against_measurements": {"summary": "Barriers for holes were compared with 18 photoemission values from three groups, mostly of simple oxides on GaN. A change of insulator within one group's values was 0.63 eV off, against 1.03 eV for predicting no change, but among the metal oxides alone it was hardly better than predicting no change. Barriers for electrons failed the same check (1.6 eV off, no better than no change), and oxynitrides, the interface's own dipole and the other properties are unchecked.", "properties": {"barrier for holes": {"bar": "missed, with an error in a change of 0.63 eV, where 0.5 was allowed and predicting no change gives 1.03", "least_change_taken_as_resolved": "0.65 eV"}}, "failed": {"barrier for electrons": "an error in a change of 1.63 eV, against a bar of 0.50 and 1.60 for predicting no change"}}, "known_limit": "Against 12 measured cases on GaN and SiC, ten of this method's conduction edges were within about 0.8 eV, as often high as low. MgO's was about 3 eV too low, and that of an oxide of Al and Ti 1.5 eV too high. So a change in the barrier for electrons between insulators was no better than predicting none.", "caveats": ["By our own rule, a cell is partly crystallised if its cations' strongest Bragg peak is over half a perfect crystal's. Glassy ones have 0.15 to 0.4 of it, and some lie between.", "The hybrid's gaps of these glasses can miss those of real films by about 2 eV either way. Silica's is 9.9 eV against a measured 8.9 (Afanas'ev and Stesmans, 2000), and MgO's barriers on GaN are 2.3 eV for holes and 0.1 for electrons, against a measured 1.2 and 2.8 (Supardan and colleagues, 2019)."], "quench_ps": 13.8, "partly_crystallised": false, "strongest_bragg_peak_of_the_cations": 0.131, "barriers_ev": {"electrons": 2.758, "holes": 3.55}, "r2scan_gap_at_one_k_point_ev": 0.001, "largest_force_left_ev_angstrom": 0.048, "structure_from_learned_potential": {"lattice_angstrom": [[9.228, 5.328, 0.0], [-9.228, 5.328, 0.0], [0.0, 0.0, 45.143]], "sites_fractional": [["Si", 0.9945, 0.5003, 0.6078], ["Si", 0.1663, 0.8343, 0.6079], ["Si", 0.9938, 0.9963, 0.6068], ["Si", 0.1626, 0.3378, 0.6074], ["Si", 0.335, 0.6688, 0.6055], ["Si", 0.3282, 0.1689, 0.6098], ["Si", 0.4968, 0.5073, 0.6084], ["Si", 0.6591, 0.8301, 0.6061], ["Si", 0.5042, 0.004, 0.6085], ["Si", 0.6636, 0.3351, 0.6075], ["Si", 0.833, 0.6742, 0.6069], ["Si", 0.8229, 0.1622, 0.6091], ["C", 0.1646, 0.6665, 0.5939], ["C", 0.3334, 0.0034, 0.5951], ["C", 0.1618, 0.1672, 0.5945], ["C", 0.3298, 0.4993, 0.592], ["C", 0.498, 0.837, 0.5916], ["C", 0.4953, 0.336, 0.5952], ["C", 0.6648, 0.6666, 0.5922], ["C", 0.8285, 0.9987, 0.5935], ["C", 0.6648, 0.1704, 0.5926], ["C", 0.8306, 0.5041, 0.5937], ["C", 0.0016, 0.8351, 0.5923], ["C", 0.9928, 0.3317, 0.5942], ["Si", 0.1662, 0.6666, 0.5517], ["Si", 0.3337, 0.0009, 0.5525], ["Si", 0.1661, 0.1668, 0.5521], ["Si", 0.3329, 0.4996, 0.5512], ["Si", 0.4999, 0.8345, 0.551], ["Si", 0.4988, 0.3337, 0.5524], ["Si", 0.6662, 0.6662, 0.5512], ["Si", 0.8322, 0.9998, 0.5517], ["Si", 0.6665, 0.1672, 0.5516], ["Si", 0.8327, 0.5007, 0.5518], ["Si", 0.0004, 0.8335, 0.5512], ["Si", 0.9982, 0.3327, 0.5521], ["C", 0.1667, 0.5, 0.5375], ["C", 0.3333, 0.8333, 0.5375], ["C", 0.1667, 1.0, 0.5375], ["C", 0.3333, 0.3333, 0.5375], ["C", 0.5, 0.6667, 0.5375], ["C", 0.5, 0.1667, 0.5375], ["C", 0.6667, 0.5, 0.5375], ["C", 0.8333, 0.8333, 0.5375], ["C", 0.6667, 1.0, 0.5375], ["C", 0.8333, 0.3333, 0.5375], ["C", 0.0, 0.6667, 0.5375], ["C", 0.0, 0.1667, 0.5375], ["Si", 0.1667, 0.5, 0.4955], ["Si", 0.3333, 0.8333, 0.4955], ["Si", 0.1667, 1.0, 0.4955], ["Si", 0.3333, 0.3333, 0.4955], ["Si", 0.5, 0.6667, 0.4955], ["Si", 0.5, 0.1667, 0.4955], ["Si", 0.6667, 0.5, 0.4955], ["Si", 0.8333, 0.8333, 0.4955], ["Si", 0.6667, 1.0, 0.4955], ["Si", 0.8333, 0.3333, 0.4955], ["Si", 0.0, 0.6667, 0.4955], ["Si", 0.0, 0.1667, 0.4955], ["C", 0.1667, 0.6667, 0.4815], ["C", 0.3333, 0.0, 0.4815], ["C", 0.1667, 0.1667, 0.4815], ["C", 0.3333, 0.5, 0.4815], ["C", 0.5, 0.8333, 0.4815], ["C", 0.5, 0.3333, 0.4815], ["C", 0.6667, 0.6667, 0.4815], ["C", 0.8333, 0.0, 0.4815], ["C", 0.6667, 0.1667, 0.4815], ["C", 0.8333, 0.5, 0.4815], ["C", 0.0, 0.8333, 0.4815], ["C", 0.0, 0.3333, 0.4815], ["Si", 0.1667, 0.6667, 0.4397], ["Si", 0.3333, 0.0, 0.4397], ["Si", 0.1667, 0.1667, 0.4397], ["Si", 0.3333, 0.5, 0.4397], ["Si", 0.5, 0.8333, 0.4397], ["Si", 0.5, 0.3333, 0.4397], ["Si", 0.6667, 0.6667, 0.4397], ["Si", 0.8333, 0.0, 0.4397], ["Si", 0.6667, 0.1667, 0.4397], ["Si", 0.8333, 0.5, 0.4397], ["Si", 0.0, 0.8333, 0.4397], ["Si", 0.0, 0.3333, 0.4397], ["C", 1.0, 0.5, 0.4259], ["C", 0.1667, 0.8333, 0.4259], ["C", 0.0, 0.0, 0.4259], ["C", 0.1667, 0.3333, 0.4259], ["C", 0.3333, 0.6667, 0.4259], ["C", 0.3333, 0.1667, 0.4259], ["C", 0.5, 0.5, 0.4259], ["C", 0.6667, 0.8333, 0.4259], ["C", 0.5, 1.0, 0.4259], ["C", 0.6667, 0.3333, 0.4259], ["C", 0.8333, 0.6667, 0.4259], ["C", 0.8333, 0.1667, 0.4259], ["Si", 1.0, 0.5, 0.384], ["Si", 0.1667, 0.8333, 0.384], ["Si", 0.0, 0.0, 0.384], ["Si", 0.1667, 0.3333, 0.384], ["Si", 0.3333, 0.6667, 0.384], ["Si", 0.3333, 0.1667, 0.384], ["Si", 0.5, 0.5, 0.384], ["Si", 0.6667, 0.8333, 0.384], ["Si", 0.5, 1.0, 0.384], ["Si", 0.6667, 0.3333, 0.384], ["Si", 0.8333, 0.6667, 0.384], ["Si", 0.8333, 0.1667, 0.384], ["C", 0.1667, 0.6667, 0.37], ["C", 0.3333, 0.0, 0.37], ["C", 0.1667, 0.1667, 0.37], ["C", 0.3333, 0.5, 0.37], ["C", 0.5, 0.8333, 0.37], ["C", 0.5, 0.3333, 0.37], ["C", 0.6667, 0.6667, 0.37], ["C", 0.8333, 0.0, 0.37], ["C", 0.6667, 0.1667, 0.37], ["C", 0.8333, 0.5, 0.37], ["C", 0.0, 0.8333, 0.37], ["C", 0.0, 0.3333, 0.37], ["H", 0.1667, 0.6667, 0.3463], ["H", 0.3333, 0.0, 0.3463], ["H", 0.1667, 0.1667, 0.3463], ["H", 0.3333, 0.5, 0.3463], ["H", 0.5, 0.8333, 0.3463], ["H", 0.5, 0.3333, 0.3463], ["H", 0.6667, 0.6667, 0.3463], ["H", 0.8333, 0.0, 0.3463], ["H", 0.6667, 0.1667, 0.3463], ["H", 0.8333, 0.5, 0.3463], ["H", 0.0, 0.8333, 0.3463], ["H", 0.0, 0.3333, 0.3463], ["Si", 0.9964, 0.5006, 0.001], ["Si", 0.1678, 0.8366, 0.9998], ["Si", 0.0068, 0.0074, 0.0003], ["Si", 0.1672, 0.3282, 0.9998], ["Si", 0.327, 0.6639, 0.9989], ["Si", 0.3282, 0.1692, 0.9993], ["Si", 0.5042, 0.5059, 0.9986], ["Si", 0.6724, 0.836, 0.0006], ["Si", 0.5006, 0.0035, 0.9981], ["Si", 0.6733, 0.3398, 0.9992], ["Si", 0.8363, 0.6633, 0.0007], ["Si", 0.8365, 0.1683, 0.0003], ["C", 0.1655, 0.6682, 0.0141], ["C", 0.3351, 0.003, 0.0133], ["C", 0.1681, 0.1683, 0.0168], ["C", 0.3345, 0.5012, 0.013], ["C", 0.4992, 0.8336, 0.0121], ["C", 0.5021, 0.3362, 0.0121], ["C", 0.67, 0.6683, 0.0142], ["C", 0.8357, 0.0021, 0.0145], ["C", 0.6673, 0.1684, 0.013], ["C", 0.8335, 0.5, 0.0165], ["C", 0.0003, 0.8347, 0.0136], ["C", 0.0025, 0.3357, 0.0138], ["Si", 0.1664, 0.6669, 0.0556], ["Si", 0.3337, 0.0008, 0.0551], ["Si", 0.167, 0.167, 0.0566], ["Si", 0.3336, 0.4999, 0.055], ["Si", 0.4994, 0.8334, 0.0548], ["Si", 0.5002, 0.334, 0.0547], ["Si", 0.6672, 0.6666, 0.0557], ["Si", 0.8341, 0.0005, 0.0558], ["Si", 0.6664, 0.167, 0.0551], ["Si", 0.8331, 0.4998, 0.0566], ["Si", 0.0002, 0.8337, 0.0554], ["Si", 0.0005, 0.3336, 0.0554], ["C", 0.1667, 0.5, 0.0696], ["C", 0.3333, 0.8333, 0.0696], ["C", 0.1667, 1.0, 0.0696], ["C", 0.3333, 0.3333, 0.0696], ["C", 0.5, 0.6667, 0.0696], ["C", 0.5, 0.1667, 0.0696], ["C", 0.6667, 0.5, 0.0696], ["C", 0.8333, 0.8333, 0.0696], ["C", 0.6667, 1.0, 0.0696], ["C", 0.8333, 0.3333, 0.0696], ["C", 0.0, 0.6667, 0.0696], ["C", 0.0, 0.1667, 0.0696], ["Si", 0.1667, 0.5, 0.1116], ["Si", 0.3333, 0.8333, 0.1116], ["Si", 0.1667, 1.0, 0.1116], ["Si", 0.3333, 0.3333, 0.1116], ["Si", 0.5, 0.6667, 0.1116], ["Si", 0.5, 0.1667, 0.1116], ["Si", 0.6667, 0.5, 0.1116], ["Si", 0.8333, 0.8333, 0.1116], ["Si", 0.6667, 1.0, 0.1116], ["Si", 0.8333, 0.3333, 0.1116], ["Si", 0.0, 0.6667, 0.1116], ["Si", 0.0, 0.1667, 0.1116], ["C", 0.1667, 0.6667, 0.1255], ["C", 0.3333, 0.0, 0.1255], ["C", 0.1667, 0.1667, 0.1255], ["C", 0.3333, 0.5, 0.1255], ["C", 0.5, 0.8333, 0.1255], ["C", 0.5, 0.3333, 0.1255], ["C", 0.6667, 0.6667, 0.1255], ["C", 0.8333, 0.0, 0.1255], ["C", 0.6667, 0.1667, 0.1255], ["C", 0.8333, 0.5, 0.1255], ["C", 0.0, 0.8333, 0.1255], ["C", 0.0, 0.3333, 0.1255], ["Si", 0.1667, 0.6667, 0.1673], ["Si", 0.3333, 0.0, 0.1673], ["Si", 0.1667, 0.1667, 0.1673], ["Si", 0.3333, 0.5, 0.1673], ["Si", 0.5, 0.8333, 0.1673], ["Si", 0.5, 0.3333, 0.1673], ["Si", 0.6667, 0.6667, 0.1673], ["Si", 0.8333, 0.0, 0.1673], ["Si", 0.6667, 0.1667, 0.1673], ["Si", 0.8333, 0.5, 0.1673], ["Si", 0.0, 0.8333, 0.1673], ["Si", 0.0, 0.3333, 0.1673], ["C", 1.0, 0.5, 0.1812], ["C", 0.1667, 0.8333, 0.1812], ["C", 0.0, 0.0, 0.1812], ["C", 0.1667, 0.3333, 0.1812], ["C", 0.3333, 0.6667, 0.1812], ["C", 0.3333, 0.1667, 0.1812], ["C", 0.5, 0.5, 0.1812], ["C", 0.6667, 0.8333, 0.1812], ["C", 0.5, 1.0, 0.1812], ["C", 0.6667, 0.3333, 0.1812], ["C", 0.8333, 0.6667, 0.1812], ["C", 0.8333, 0.1667, 0.1812], ["Si", 1.0, 0.5, 0.2231], ["Si", 0.1667, 0.8333, 0.2231], ["Si", 0.0, 0.0, 0.2231], ["Si", 0.1667, 0.3333, 0.2231], ["Si", 0.3333, 0.6667, 0.2231], ["Si", 0.3333, 0.1667, 0.2231], ["Si", 0.5, 0.5, 0.2231], ["Si", 0.6667, 0.8333, 0.2231], ["Si", 0.5, 1.0, 0.2231], ["Si", 0.6667, 0.3333, 0.2231], ["Si", 0.8333, 0.6667, 0.2231], ["Si", 0.8333, 0.1667, 0.2231], ["C", 0.1667, 0.6667, 0.2371], ["C", 0.3333, 0.0, 0.2371], ["C", 0.1667, 0.1667, 0.2371], ["C", 0.3333, 0.5, 0.2371], ["C", 0.5, 0.8333, 0.2371], ["C", 0.5, 0.3333, 0.2371], ["C", 0.6667, 0.6667, 0.2371], ["C", 0.8333, 0.0, 0.2371], ["C", 0.6667, 0.1667, 0.2371], ["C", 0.8333, 0.5, 0.2371], ["C", 0.0, 0.8333, 0.2371], ["C", 0.0, 0.3333, 0.2371], ["H", 0.1667, 0.6667, 0.2608], ["H", 0.3333, 0.0, 0.2608], ["H", 0.1667, 0.1667, 0.2608], ["H", 0.3333, 0.5, 0.2608], ["H", 0.5, 0.8333, 0.2608], ["H", 0.5, 0.3333, 0.2608], ["H", 0.6667, 0.6667, 0.2608], ["H", 0.8333, 0.0, 0.2608], ["H", 0.6667, 0.1667, 0.2608], ["H", 0.8333, 0.5, 0.2608], ["H", 0.0, 0.8333, 0.2608], ["H", 0.0, 0.3333, 0.2608], ["O", 0.3622, 0.6713, 0.6406], ["O", 0.7471, 0.2206, 0.7944], ["O", 0.3151, 0.1696, 0.6458], ["B", 0.86, 0.7702, 0.7118], ["O", 0.3556, 0.7619, 0.7964], ["O", 0.6672, 0.1912, 0.6818], ["O", 0.0585, 0.9538, 0.7787], ["O", 0.5422, 0.4214, 0.7261], ["B", 0.4489, 0.0871, 0.8857], ["O", 0.4711, 0.4714, 0.8378], ["O", 0.8575, 0.5172, 0.9205], ["O", 0.5798, 0.6887, 0.8089], ["B", 0.6604, 0.238, 0.8552], ["O", 0.6536, 0.1201, 0.8416], ["B", 0.9386, 0.8846, 0.7604], ["Ge", 0.0583, 0.2579, 0.7524], ["O", 0.1565, 0.3525, 0.6429], ["O", 0.7558, 0.3753, 0.846], ["O", 0.2133, 0.6465, 0.7375], ["O", 0.0468, 0.8236, 0.9197], ["O", 0.2509, 0.5351, 0.9153], ["O", 0.5206, 0.5319, 0.9626], ["O", 0.2884, 0.7985, 0.6841], ["O", 0.434, 0.5159, 0.8869], ["O", 0.1645, 0.1651, 0.9224], ["B", 0.344, 0.9337, 0.8403], ["O", 0.9877, 0.5465, 0.8257], ["B", 0.1636, 0.7659, 0.67], ["O", 0.7349, 0.6984, 0.9144], ["O", 0.9082, 0.8503, 0.687], ["O", 0.8379, 0.633, 0.9651], ["B", 0.172, 0.538, 0.7573], ["O", 0.9706, 0.5029, 0.9655], ["O", 0.0363, 0.6648, 0.6833], ["O", 0.8197, 0.4443, 0.684], ["O", 0.9148, 0.2867, 0.7411], ["O", 0.6297, 0.7985, 0.6411], ["B", 0.2418, 0.1578, 0.7242], ["B", 0.6586, 0.549, 0.7345], ["O", 0.3641, 0.98, 0.8112], ["B", 0.2013, 0.1702, 0.8578], ["O", 0.0974, 0.5276, 0.7829], ["O", 0.3204, 0.7977, 0.847], ["B", 0.4715, 0.5901, 0.8263], ["O", 0.911, 0.0617, 0.9096], ["Ge", 0.0462, 0.0656, 0.8058], ["O", 0.6639, 0.3414, 0.6431], ["B", 0.9042, 0.4361, 0.9029], ["O", 0.4917, 0.5401, 0.6437], ["B", 0.6926, 0.1051, 0.8132], ["Ge", 0.7375, 0.2128, 0.7553], ["O", 0.3539, 0.6045, 0.8335], ["B", 0.1652, 0.1673, 0.9537], ["O", 0.2531, 0.1048, 0.6967], ["B", 0.9847, 0.5316, 0.795], ["O", 0.0338, 0.0349, 0.9655], ["O", 0.6901, 0.8392, 0.9647], ["Ge", 0.2975, 0.6592, 0.7027], ["B", 0.2444, 0.6307, 0.9353], ["O", 0.5748, 0.2155, 0.8794], ["O", 0.356, 0.1993, 0.7435], ["B", 0.5027, 0.291, 0.7391], ["O", 0.9642, 0.4967, 0.8763], ["B", 0.2192, 0.3924, 0.6701], ["Ge", 0.6162, 0.6902, 0.9407], ["B", 0.5583, 0.8474, 0.6951], ["O", 0.4211, 0.0332, 0.914], ["B", 0.7983, 0.5951, 0.7834], ["O", 0.8092, 0.8813, 0.7668], ["O", 0.1986, 0.1519, 0.8275], ["B", 0.1358, 0.7919, 0.9364], ["B", 0.0556, 0.1085, 0.9034], ["O", 0.1636, 0.8313, 0.644], ["B", 0.4063, 0.4192, 0.8648], ["O", 0.0102, 0.1906, 0.7888], ["O", 0.1733, 0.8434, 0.9643], ["O", 0.8462, 0.7053, 0.6429], ["O", 0.1798, 0.7033, 0.9243], ["O", 0.1132, 0.1543, 0.7318], ["B", 0.6598, 0.0771, 0.6627], ["O", 0.0795, 0.0882, 0.8738], ["O", 0.3017, 0.6507, 0.9633], ["B", 0.9054, 0.8385, 0.6572], ["O", 0.285, 0.323, 0.6819], ["B", 0.3789, 0.897, 0.7894], ["O", 0.6617, 0.9689, 0.8057], ["O", 0.8404, 0.1669, 0.965], ["O", 0.5295, 0.0141, 0.6437], ["O", 0.6613, 0.0349, 0.7433], ["O", 0.726, 0.6514, 0.7132], ["B", 0.3884, 0.5816, 0.906], ["B", 0.8992, 0.4707, 0.849], ["Ge", 0.9786, 0.7839, 0.8344], ["O", 0.868, 0.6867, 0.8661], ["O", 0.6926, 0.5734, 0.764], ["O", 0.2993, 0.1713, 0.9646], ["O", 0.9765, 0.9696, 0.6426], ["B", 0.943, 0.5373, 0.6697], ["O", 0.8916, 0.3127, 0.9119], ["B", 0.5192, 0.9389, 0.7431], ["O", 0.4853, 0.7023, 0.6846], ["Ge", 0.8858, 0.6929, 0.904], ["O", 0.6552, 0.9674, 0.6833], ["O", 0.3234, 0.2764, 0.8707], ["Ge", 0.8264, 0.141, 0.9273], ["B", 0.4949, 0.6765, 0.6512], ["O", 0.9517, 0.8201, 0.736], ["O", 0.8269, 0.6863, 0.8068], ["O", 0.4928, 0.7094, 0.919], ["O", 0.2082, 0.4324, 0.7527], ["B", 0.3406, 0.7196, 0.8254], ["O", 0.4225, 0.9475, 0.7616], ["O", 0.4988, 0.0095, 0.9621], ["B", 0.5237, 0.0317, 0.9322], ["O", 0.7085, 0.3705, 0.9638], ["O", 0.8775, 0.5274, 0.778], ["B", 0.2826, 0.1974, 0.6734], ["O", 0.6092, 0.2638, 0.7482], ["Ge", 0.7334, 0.8521, 0.8025], ["B", 0.7156, 0.3214, 0.6697], ["O", 0.7957, 0.1413, 0.6443], ["O", 0.1635, 0.2997, 0.9649], ["O", 0.9849, 0.5022, 0.6435], ["O", 0.8887, 0.9395, 0.8269], ["O", 0.4825, 0.8284, 0.7226], ["O", 0.351, 0.0198, 0.8632], ["O", 0.6437, 0.0433, 0.9188], ["B", 0.8401, 0.5013, 0.9553], ["O", 0.1976, 0.4852, 0.6878]]}, "structure_after_r2scan": {"lattice_angstrom": [[9.228, 5.328, 0.0], [-9.228, 5.328, 0.0], [0.0, 0.0, 45.143]], "sites_fractional": [["Si", 0.9969, 0.4986, 0.6074], ["Si", 0.1688, 0.832, 0.6084], ["Si", 0.9951, 0.9942, 0.6072], ["Si", 0.1642, 0.3347, 0.6073], ["Si", 0.3364, 0.6667, 0.6054], ["Si", 0.3309, 0.168, 0.6092], ["Si", 0.4986, 0.5043, 0.6078], ["Si", 0.661, 0.8286, 0.6058], ["Si", 0.5052, 0.0017, 0.6082], ["Si", 0.6658, 0.334, 0.6076], ["Si", 0.8348, 0.6722, 0.6069], ["Si", 0.8249, 0.1609, 0.6089], ["C", 0.1657, 0.6644, 0.5937], ["C", 0.3337, 0.0007, 0.5951], ["C", 0.1624, 0.1642, 0.5944], ["C", 0.3299, 0.4961, 0.5918], ["C", 0.4984, 0.8343, 0.5913], ["C", 0.4971, 0.3338, 0.5947], ["C", 0.6662, 0.6641, 0.5919], ["C", 0.8297, 0.9967, 0.5935], ["C", 0.665, 0.1683, 0.5925], ["C", 0.8316, 0.5018, 0.5936], ["C", 0.0034, 0.833, 0.5926], ["C", 0.994, 0.3292, 0.5941], ["Si", 0.1669, 0.6667, 0.5517], ["Si", 0.334, 0.0006, 0.5524], ["Si", 0.1663, 0.1664, 0.5521], ["Si", 0.3332, 0.4995, 0.551], ["Si", 0.5004, 0.8345, 0.5508], ["Si", 0.4997, 0.3339, 0.5522], ["Si", 0.6669, 0.6663, 0.5511], ["Si", 0.8328, 0.9998, 0.5517], ["Si", 0.667, 0.1673, 0.5515], ["Si", 0.8333, 0.5008, 0.5518], ["Si", 0.0013, 0.8337, 0.5514], ["Si", 0.9988, 0.3325, 0.552], ["C", 0.1667, 0.5, 0.5375], ["C", 0.3333, 0.8333, 0.5375], ["C", 0.1667, 1.0, 0.5375], ["C", 0.3333, 0.3333, 0.5375], ["C", 0.5, 0.6667, 0.5375], ["C", 0.5, 0.1667, 0.5375], ["C", 0.6667, 0.5, 0.5375], ["C", 0.8333, 0.8333, 0.5375], ["C", 0.6667, 1.0, 0.5375], ["C", 0.8333, 0.3333, 0.5375], ["C", 0.0, 0.6667, 0.5375], ["C", 0.0, 0.1667, 0.5375], ["Si", 0.1667, 0.5, 0.4955], ["Si", 0.3333, 0.8333, 0.4955], ["Si", 0.1667, 1.0, 0.4955], ["Si", 0.3333, 0.3333, 0.4955], ["Si", 0.5, 0.6667, 0.4955], ["Si", 0.5, 0.1667, 0.4955], ["Si", 0.6667, 0.5, 0.4955], ["Si", 0.8333, 0.8333, 0.4955], ["Si", 0.6667, 1.0, 0.4955], ["Si", 0.8333, 0.3333, 0.4955], ["Si", 0.0, 0.6667, 0.4955], ["Si", 0.0, 0.1667, 0.4955], ["C", 0.1667, 0.6667, 0.4815], ["C", 0.3333, 0.0, 0.4815], ["C", 0.1667, 0.1667, 0.4815], ["C", 0.3333, 0.5, 0.4815], ["C", 0.5, 0.8333, 0.4815], ["C", 0.5, 0.3333, 0.4815], ["C", 0.6667, 0.6667, 0.4815], ["C", 0.8333, 0.0, 0.4815], ["C", 0.6667, 0.1667, 0.4815], ["C", 0.8333, 0.5, 0.4815], ["C", 0.0, 0.8333, 0.4815], ["C", 0.0, 0.3333, 0.4815], ["Si", 0.1667, 0.6667, 0.4397], ["Si", 0.3333, 0.0, 0.4397], ["Si", 0.1667, 0.1667, 0.4397], ["Si", 0.3333, 0.5, 0.4397], ["Si", 0.5, 0.8333, 0.4397], ["Si", 0.5, 0.3333, 0.4397], ["Si", 0.6667, 0.6667, 0.4397], ["Si", 0.8333, 0.0, 0.4397], ["Si", 0.6667, 0.1667, 0.4397], ["Si", 0.8333, 0.5, 0.4397], ["Si", 0.0, 0.8333, 0.4397], ["Si", 0.0, 0.3333, 0.4397], ["C", 1.0, 0.5, 0.4259], ["C", 0.1667, 0.8333, 0.4259], ["C", 0.0, 0.0, 0.4259], ["C", 0.1667, 0.3333, 0.4259], ["C", 0.3333, 0.6667, 0.4259], ["C", 0.3333, 0.1667, 0.4259], ["C", 0.5, 0.5, 0.4259], ["C", 0.6667, 0.8333, 0.4259], ["C", 0.5, 1.0, 0.4259], ["C", 0.6667, 0.3333, 0.4259], ["C", 0.8333, 0.6667, 0.4259], ["C", 0.8333, 0.1667, 0.4259], ["Si", 1.0, 0.5, 0.384], ["Si", 0.1667, 0.8333, 0.384], ["Si", 0.0, 0.0, 0.384], ["Si", 0.1667, 0.3333, 0.384], ["Si", 0.3333, 0.6667, 0.384], ["Si", 0.3333, 0.1667, 0.384], ["Si", 0.5, 0.5, 0.384], ["Si", 0.6667, 0.8333, 0.384], ["Si", 0.5, 1.0, 0.384], ["Si", 0.6667, 0.3333, 0.384], ["Si", 0.8333, 0.6667, 0.384], ["Si", 0.8333, 0.1667, 0.384], ["C", 0.1667, 0.6667, 0.37], ["C", 0.3333, 0.0, 0.37], ["C", 0.1667, 0.1667, 0.37], ["C", 0.3333, 0.5, 0.37], ["C", 0.5, 0.8333, 0.37], ["C", 0.5, 0.3333, 0.37], ["C", 0.6667, 0.6667, 0.37], ["C", 0.8333, 0.0, 0.37], ["C", 0.6667, 0.1667, 0.37], ["C", 0.8333, 0.5, 0.37], ["C", 0.0, 0.8333, 0.37], ["C", 0.0, 0.3333, 0.37], ["H", 0.1667, 0.6667, 0.3463], ["H", 0.3333, 0.0, 0.3463], ["H", 0.1667, 0.1667, 0.3463], ["H", 0.3333, 0.5, 0.3463], ["H", 0.5, 0.8333, 0.3463], ["H", 0.5, 0.3333, 0.3463], ["H", 0.6667, 0.6667, 0.3463], ["H", 0.8333, 0.0, 0.3463], ["H", 0.6667, 0.1667, 0.3463], ["H", 0.8333, 0.5, 0.3463], ["H", 0.0, 0.8333, 0.3463], ["H", 0.0, 0.3333, 0.3463], ["Si", 0.9983, 0.5005, 0.0009], ["Si", 0.1685, 0.837, 0.9998], ["Si", 0.0067, 0.0062, 0.9999], ["Si", 0.169, 0.3293, 0.9996], ["Si", 0.3294, 0.6663, 0.999], ["Si", 0.3304, 0.1687, 0.9994], ["Si", 0.5041, 0.5038, 0.9985], ["Si", 0.6708, 0.8333, 0.9996], ["Si", 0.5026, 0.0033, 0.9986], ["Si", 0.6741, 0.3384, 0.9992], ["Si", 0.8366, 0.6627, 0.0004], ["Si", 0.8374, 0.1672, 0.9998], ["C", 0.1659, 0.6677, 0.014], ["C", 0.3355, 0.0019, 0.0134], ["C", 0.1675, 0.1668, 0.0166], ["C", 0.3345, 0.5009, 0.0127], ["C", 0.5001, 0.833, 0.0123], ["C", 0.5022, 0.3345, 0.0122], ["C", 0.6695, 0.6666, 0.0138], ["C", 0.8342, 0.9993, 0.0138], ["C", 0.6685, 0.1676, 0.0131], ["C", 0.8339, 0.499, 0.0164], ["C", 0.9999, 0.8335, 0.0134], ["C", 0.0025, 0.3342, 0.0136], ["Si", 0.1667, 0.6672, 0.0555], ["Si", 0.3341, 0.001, 0.0552], ["Si", 0.1673, 0.1671, 0.0565], ["Si", 0.3338, 0.5003, 0.0549], ["Si", 0.5002, 0.8335, 0.0549], ["Si", 0.5007, 0.3339, 0.0548], ["Si", 0.6676, 0.6668, 0.0554], ["Si", 0.834, 0.0001, 0.0554], ["Si", 0.6673, 0.1674, 0.0551], ["Si", 0.8335, 0.5001, 0.0566], ["Si", 0.0001, 0.8338, 0.0553], ["Si", 0.001, 0.3338, 0.0554], ["C", 0.1667, 0.5, 0.0696], ["C", 0.3333, 0.8333, 0.0696], ["C", 0.1667, 1.0, 0.0696], ["C", 0.3333, 0.3333, 0.0696], ["C", 0.5, 0.6667, 0.0696], ["C", 0.5, 0.1667, 0.0696], ["C", 0.6667, 0.5, 0.0696], ["C", 0.8333, 0.8333, 0.0696], ["C", 0.6667, 1.0, 0.0696], ["C", 0.8333, 0.3333, 0.0696], ["C", 0.0, 0.6667, 0.0696], ["C", 0.0, 0.1667, 0.0696], ["Si", 0.1667, 0.5, 0.1116], ["Si", 0.3333, 0.8333, 0.1116], ["Si", 0.1667, 1.0, 0.1116], ["Si", 0.3333, 0.3333, 0.1116], ["Si", 0.5, 0.6667, 0.1116], ["Si", 0.5, 0.1667, 0.1116], ["Si", 0.6667, 0.5, 0.1116], ["Si", 0.8333, 0.8333, 0.1116], ["Si", 0.6667, 1.0, 0.1116], ["Si", 0.8333, 0.3333, 0.1116], ["Si", 0.0, 0.6667, 0.1116], ["Si", 0.0, 0.1667, 0.1116], ["C", 0.1667, 0.6667, 0.1255], ["C", 0.3333, 0.0, 0.1255], ["C", 0.1667, 0.1667, 0.1255], ["C", 0.3333, 0.5, 0.1255], ["C", 0.5, 0.8333, 0.1255], ["C", 0.5, 0.3333, 0.1255], ["C", 0.6667, 0.6667, 0.1255], ["C", 0.8333, 0.0, 0.1255], ["C", 0.6667, 0.1667, 0.1255], ["C", 0.8333, 0.5, 0.1255], ["C", 0.0, 0.8333, 0.1255], ["C", 0.0, 0.3333, 0.1255], ["Si", 0.1667, 0.6667, 0.1673], ["Si", 0.3333, 0.0, 0.1673], ["Si", 0.1667, 0.1667, 0.1673], ["Si", 0.3333, 0.5, 0.1673], ["Si", 0.5, 0.8333, 0.1673], ["Si", 0.5, 0.3333, 0.1673], ["Si", 0.6667, 0.6667, 0.1673], ["Si", 0.8333, 0.0, 0.1673], ["Si", 0.6667, 0.1667, 0.1673], ["Si", 0.8333, 0.5, 0.1673], ["Si", 0.0, 0.8333, 0.1673], ["Si", 0.0, 0.3333, 0.1673], ["C", 1.0, 0.5, 0.1812], ["C", 0.1667, 0.8333, 0.1812], ["C", 0.0, 0.0, 0.1812], ["C", 0.1667, 0.3333, 0.1812], ["C", 0.3333, 0.6667, 0.1812], ["C", 0.3333, 0.1667, 0.1812], ["C", 0.5, 0.5, 0.1812], ["C", 0.6667, 0.8333, 0.1812], ["C", 0.5, 1.0, 0.1812], ["C", 0.6667, 0.3333, 0.1812], ["C", 0.8333, 0.6667, 0.1812], ["C", 0.8333, 0.1667, 0.1812], ["Si", 1.0, 0.5, 0.2231], ["Si", 0.1667, 0.8333, 0.2231], ["Si", 0.0, 0.0, 0.2231], ["Si", 0.1667, 0.3333, 0.2231], ["Si", 0.3333, 0.6667, 0.2231], ["Si", 0.3333, 0.1667, 0.2231], ["Si", 0.5, 0.5, 0.2231], ["Si", 0.6667, 0.8333, 0.2231], ["Si", 0.5, 1.0, 0.2231], ["Si", 0.6667, 0.3333, 0.2231], ["Si", 0.8333, 0.6667, 0.2231], ["Si", 0.8333, 0.1667, 0.2231], ["C", 0.1667, 0.6667, 0.2371], ["C", 0.3333, 0.0, 0.2371], ["C", 0.1667, 0.1667, 0.2371], ["C", 0.3333, 0.5, 0.2371], ["C", 0.5, 0.8333, 0.2371], ["C", 0.5, 0.3333, 0.2371], ["C", 0.6667, 0.6667, 0.2371], ["C", 0.8333, 0.0, 0.2371], ["C", 0.6667, 0.1667, 0.2371], ["C", 0.8333, 0.5, 0.2371], ["C", 0.0, 0.8333, 0.2371], ["C", 0.0, 0.3333, 0.2371], ["H", 0.1667, 0.6667, 0.2608], ["H", 0.3333, 0.0, 0.2608], ["H", 0.1667, 0.1667, 0.2608], ["H", 0.3333, 0.5, 0.2608], ["H", 0.5, 0.8333, 0.2608], ["H", 0.5, 0.3333, 0.2608], ["H", 0.6667, 0.6667, 0.2608], ["H", 0.8333, 0.0, 0.2608], ["H", 0.6667, 0.1667, 0.2608], ["H", 0.8333, 0.5, 0.2608], ["H", 0.0, 0.8333, 0.2608], ["H", 0.0, 0.3333, 0.2608], ["O", 0.3649, 0.6668, 0.6403], ["O", 0.7936, 0.1741, 0.797], ["O", 0.3238, 0.1725, 0.6449], ["B", 0.8854, 0.7552, 0.7117], ["O", 0.3953, 0.7381, 0.7992], ["O", 0.6617, 0.1816, 0.6814], ["O", 0.0969, 0.9228, 0.7787], ["O", 0.5974, 0.3887, 0.726], ["B", 0.4713, 0.0783, 0.8853], ["O", 0.5276, 0.4726, 0.8528], ["O", 0.8593, 0.5131, 0.9206], ["O", 0.6259, 0.6452, 0.8139], ["B", 0.6918, 0.2028, 0.8548], ["O", 0.6765, 0.0777, 0.8429], ["B", 0.9755, 0.8572, 0.7608], ["Ge", 0.1095, 0.2325, 0.7539], ["O", 0.1586, 0.3415, 0.6429], ["O", 0.7998, 0.3329, 0.8448], ["O", 0.2338, 0.622, 0.7396], ["O", 0.0435, 0.8234, 0.9197], ["O", 0.2315, 0.5255, 0.9186], ["O", 0.5181, 0.5221, 0.9623], ["O", 0.2905, 0.7854, 0.6854], ["O", 0.3633, 0.4397, 0.8928], ["O", 0.1698, 0.1644, 0.9223], ["B", 0.3724, 0.9067, 0.8427], ["O", 0.0336, 0.509, 0.8282], ["B", 0.1689, 0.7574, 0.6706], ["O", 0.7306, 0.6888, 0.9134], ["O", 0.9159, 0.8423, 0.6876], ["O", 0.8367, 0.6298, 0.9648], ["B", 0.207, 0.5102, 0.7579], ["O", 0.9736, 0.5037, 0.9653], ["O", 0.0388, 0.6564, 0.6831], ["O", 0.8265, 0.4318, 0.6836], ["O", 0.9535, 0.2384, 0.7421], ["O", 0.6315, 0.7925, 0.6405], ["B", 0.3015, 0.1441, 0.7253], ["B", 0.7065, 0.5209, 0.7346], ["O", 0.3846, 0.9485, 0.8134], ["B", 0.2304, 0.1493, 0.8594], ["O", 0.1413, 0.4894, 0.785], ["O", 0.3627, 0.7771, 0.8499], ["B", 0.5221, 0.5725, 0.8348], ["O", 0.9202, 0.0674, 0.9068], ["Ge", 0.0896, 0.0336, 0.8066], ["O", 0.6653, 0.3379, 0.6432], ["B", 0.9068, 0.4305, 0.9039], ["O", 0.4925, 0.5334, 0.6431], ["B", 0.7286, 0.0598, 0.8162], ["Ge", 0.7817, 0.1699, 0.7583], ["O", 0.4028, 0.5879, 0.8374], ["B", 0.167, 0.166, 0.9536], ["O", 0.3156, 0.1185, 0.6958], ["B", 0.0298, 0.4949, 0.7978], ["O", 0.0331, 0.0344, 0.965], ["O", 0.6797, 0.8286, 0.9633], ["Ge", 0.307, 0.6482, 0.7035], ["B", 0.242, 0.635, 0.9363], ["O", 0.6018, 0.195, 0.8768], ["O", 0.4131, 0.1672, 0.7439], ["B", 0.5597, 0.2598, 0.74], ["O", 0.9799, 0.4933, 0.8784], ["B", 0.2204, 0.3809, 0.6703], ["Ge", 0.6092, 0.6774, 0.9398], ["B", 0.5646, 0.839, 0.6943], ["O", 0.4407, 0.0479, 0.915], ["B", 0.8475, 0.5628, 0.7844], ["O", 0.8448, 0.847, 0.7689], ["O", 0.2352, 0.1122, 0.8302], ["B", 0.1362, 0.797, 0.9364], ["B", 0.0662, 0.1138, 0.9021], ["O", 0.1712, 0.8256, 0.6446], ["B", 0.4205, 0.389, 0.8728], ["O", 0.0674, 0.1693, 0.7905], ["O", 0.1728, 0.8476, 0.9643], ["O", 0.848, 0.7008, 0.643], ["O", 0.1856, 0.7131, 0.9241], ["O", 0.173, 0.1343, 0.7345], ["B", 0.6586, 0.07, 0.6625], ["O", 0.0994, 0.0997, 0.8728], ["O", 0.3107, 0.6636, 0.9633], ["B", 0.9091, 0.833, 0.6578], ["O", 0.2833, 0.3102, 0.6827], ["B", 0.4079, 0.8696, 0.7924], ["O", 0.699, 0.9231, 0.81], ["O", 0.845, 0.1652, 0.9645], ["O", 0.5287, 0.0048, 0.6433], ["O", 0.6883, 0.9909, 0.7462], ["O", 0.758, 0.6287, 0.7137], ["B", 0.3601, 0.5455, 0.9084], ["B", 0.935, 0.4407, 0.8505], ["Ge", 0.0104, 0.754, 0.838], ["O", 0.8722, 0.6739, 0.8665], ["O", 0.749, 0.546, 0.7635], ["O", 0.2996, 0.1686, 0.9647], ["O", 0.9759, 0.9642, 0.6429], ["B", 0.9482, 0.5284, 0.6696], ["O", 0.8775, 0.3004, 0.9121], ["B", 0.5429, 0.913, 0.7455], ["O", 0.4919, 0.694, 0.6837], ["Ge", 0.8848, 0.686, 0.9044], ["O", 0.6578, 0.9611, 0.6826], ["O", 0.3622, 0.242, 0.8715], ["Ge", 0.8282, 0.1319, 0.9272], ["B", 0.4969, 0.67, 0.6507], ["O", 0.9874, 0.8072, 0.7341], ["O", 0.8739, 0.6561, 0.8073], ["O", 0.4812, 0.6754, 0.9158], ["O", 0.2485, 0.4117, 0.7499], ["B", 0.3854, 0.6997, 0.8285], ["O", 0.4522, 0.9239, 0.7648], ["O", 0.5047, 0.0106, 0.9629], ["B", 0.5322, 0.0296, 0.9332], ["O", 0.7106, 0.3671, 0.9637], ["O", 0.9234, 0.4908, 0.7805], ["B", 0.3056, 0.1998, 0.6737], ["O", 0.6674, 0.2377, 0.7505], ["Ge", 0.7737, 0.8099, 0.8051], ["B", 0.7159, 0.3136, 0.6696], ["O", 0.7948, 0.138, 0.6439], ["O", 0.1672, 0.2993, 0.9647], ["O", 0.9896, 0.4974, 0.643], ["O", 0.9341, 0.9054, 0.8278], ["O", 0.4911, 0.8176, 0.7218], ["O", 0.3714, 0.991, 0.865], ["O", 0.645, 0.0215, 0.9203], ["B", 0.8409, 0.4985, 0.9555], ["O", 0.2028, 0.4795, 0.6866]]}, "definitions": "The barrier for holes is the channel's valence edge less the insulator's, and that for electrons is the insulator's conduction edge less the channel's. By our own rule, the glass's valence edge passes over one filled level for every 20 anions, which in oxides usually puts it 0.2 to 0.7 eV under the highest, and with nitrogen can put it further. Its conduction edge passes over up to as many empty levels that are spread over fewer than ten atoms.", "run_times": ["r²SCAN and HSE06 on the channel's crystal (8 atoms): 8 s on 16 vCPUs (Intel Xeon).", "melt, quench and vibrations of the glass with PET-MAD, 6 runs (130 atoms): 2,185 to 4,788 s each on 4 vCPUs (AMD EPYC, Intel Xeon).", "r²SCAN relaxation of the glass in the DFT code, 6 runs (130 atoms): 280 to 979 s each on 16 vCPUs (AMD EPYC, Intel Xeon).", "levels of the glass in the DFT code, once with HSE06 and twice with dielectric-dependent PBE0, 6 runs (130 atoms): 328 to 1,250 s each on 16 vCPUs (AMD EPYC, Intel Xeon).", "melt and quench of the insulator on the channel with PET-MAD, 10 runs (297 atoms): 1,166 to 2,501 s each on 16 vCPUs (AMD EPYC, Intel Xeon).", "r²SCAN relaxation of the stack in the DFT code, 10 runs (393 atoms): 218 to 578 s each on 16 vCPUs (AMD EPYC, Intel Xeon)."]}